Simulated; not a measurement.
{"step": "AlH(CH3)Cl* → AlH(CH3)* + Cl*", "face": "η₂-CuAl(001)", "about": "Part of a network of reactions for the thermal atomic layer deposition of CuAl on itself. The slab was cut from the crystal at rev-vdW-DF2's lattice (a = 12.064, b = 4.085, c = 6.914 Å), and is 11.3 Å thick, with its lowest 70% of atoms held and Al and Cu outermost. That cell is monoclinic, with β = 124.9°. In rev-vdW-DF2 it had the lowest surface energy of 43 endings of 6 low-index faces that aren't polar, each in its smallest cell, at chemical potentials midway between those of the film's equilibria with its two neighbouring solids. In rev-vdW-DF2's tests of this slab with Cl, CO and an adatom, a finer k-mesh than the energies' moved an energy of adsorption by up to 0.02 eV (1.6%), a wider cell (where the site was the same) by 0.01 eV (1.1%), and more held layers by 0.05 eV (3.6%), where the percentages are of those energies' mean size. The film is taken to be this form of the crystal, though it may grow in another, or be amorphous.", "method": "Plane-wave PAW DFT in our DFT code. rev-vdW-DF2 made the structures and vibrations, from starts that learned potentials proposed, and r²SCAN+rVV10, optB88-vdW and RPBE are single points on those structures. optB88-vdW is close kin to rev-vdW-DF2, so their agreement shows little, and RPBE has no dispersion, so it binds large fragments too weakly. A star marks what is adsorbed. Each fragment is alone in its cell on a clean face, where a film that grows is crowded and rough. Energies are electronic, with no zero-point energy unless they say so. The slab is Al60Cu55, with its lowest 80 atoms held, in a cell of 1.23 nm² by 30 Å, with a dipole correction. Its k-mesh is 2×2 shifted for structures and 3×3 shifted for energies, which are extrapolated from a Gaussian smearing of 0.2 eV. Each energy had a search for lower electronic states. rev-vdW-DF2's also tested for a magnet, and the other methods have spin only where it found one. Wavenumbers are with the slab held still, so by the reduced mass the stretch of a bond to one of its atoms is too low, by up to about half where that atom is much the lighter. Reactants and products are each at their lowest found, and apart, from runs that aren't among those timed here. Free molecules and solids were relaxed in rev-vdW-DF2 too, in cells and meshes of their own, and each method has one cutoff for them and the slab. Atoms count as bonded within 1.22 times the sum of their covalent radii plus 0.1 Å, and hollows of different stacking aren't told apart.", "search": "The learned potential PET-MAD began 18 scans and 40 guesses with the bonds half made, and refined the lowest, which it also tried at 24 other places. Another learned potential climbed from 32 copies of the lowest tops. DFT tried 4 of the lowest paths, and a lower one may exist. Moves between sites and conformers are taken to be faster than the step. One calculator jumped between all these structures, which is the likely cause of any warning on its trajectory's energy.", "known_errors": ["Against 15 barriers of small molecules on Ru, Rh, Ir and NiAl, derived from measurements (three are those of functionals that match molecular beams, one of them RPBE), the mean absolute error was 0.41 eV (46% of the mean size) in rev-vdW-DF2, 0.50 (55%) in r²SCAN+rVV10, 0.35 (39%) in optB88-vdW and 0.16 (18%) in RPBE. On average rev-vdW-DF2 put the 7 from the gas 0.56 eV (77%) too low, the 5 splittings on the surface 0.29 eV (31%) too low and the 3 recombinations 0.28 eV (22%) too high. In rev-vdW-DF2, 29 differences between them of over 0.2 eV (0.87 on average) were 58% off, and 86% had the right sign. So rev-vdW-DF2 missed our pass mark (0.2 eV and 25%, with differences under 50% off and 85% right in sign). RPBE met it. Trends between faces are barely tested. No measured case had a halogen, a precursor or a large ligand, or was on Mo or a silicide.", "In all 26 whole reactions that were checked against tabulated enthalpies (of metal halides, carbonyls and RuO₄), all four methods put the way from the gaseous precursor to the film too far uphill, by a mean 1.6 to 1.9 eV a molecule (47% to 57% of the mean size). Their spread doesn't show this error, and how it's shared among the steps is unknown.", "A random 162 steps were searched again on PET-MAD alone, about three times as hard and from another seed. In rev-vdW-DF2 its top was over 0.1 eV lower (about 14% of a typical barrier) in 24, and that much higher in 11. Only 10 of the lower ones were converged saddles that lead to the products, and those were at most 0.5 eV lower.", "As a test of the program alone, VASP made r²SCAN+rVV10 single points on the same structures for 1099 steps of smaller fragments without spin. Its barriers differed from our DFT code's by a mean 0.004 eV (0.6% of their mean size), and by at most 0.03."], "outcome": "The top is a saddle that was converged on DFT's forces, with a negative curvature along its mode. DFT relaxations from its two sides gave the structures before and after it. Those could stop at 0.05 eV/Å, so either may be a shelf and no true minimum.", "top_above_the_reactants_eV": {"rev-vdW-DF2": 0.43, "r²SCAN+rVV10": 0.61, "optB88-vdW": 0.4, "RPBE": 0.44, "range": "0.21 eV, 45% of their mean size (0.21 eV without RPBE)"}, "top_above_the_free_molecule_eV": {"rev-vdW-DF2": -1.63, "r²SCAN+rVV10": -1.66, "optB88-vdW": -1.7, "RPBE": -0.94, "range": "0.76 eV, 51% of their mean size (0.07 eV without RPBE)", "signs": "agree"}, "reaction_energy_eV": {"rev-vdW-DF2": 0.05, "r²SCAN+rVV10": 0.19, "optB88-vdW": 0.0, "RPBE": -0.06, "range": "0.25 eV, of values near zero (0.19 eV without RPBE)", "signs": "differ, but only by RPBE's"}, "rates": {"about": "By transition-state theory, at kT/h over the highest in free energy of the top and the two sides, with no tunnelling, diffusion or count of equivalent paths. Where two fragments meet, a constant is per site, and is to be multiplied by both coverages. The adsorbate's atoms vibrate harmonically on a rigid slab, with imaginary modes and those under 50 cm⁻¹ raised to that, which understates the entropy of what is loosely bound.", "°C": [200, 300, 400], "forward": {"rev-vdW-DF2_zero_point_change_to_the_top_eV": -0.03, "rev-vdW-DF2_prefactor_over_the_top_at_300_°C_per_s": "6.7e+12", "log10_rate_constant_per_s": {"rev-vdW-DF2": [8.5, 9.3, 9.8], "r²SCAN+rVV10": [6.6, 7.7, 8.5], "optB88-vdW": [8.8, 9.5, 10.1], "RPBE": [8.4, 9.2, 9.8], "range": [2.2, 1.8, 1.6], "range_without_RPBE": [2.2, 1.8, 1.6]}}, "backward": {"rev-vdW-DF2_zero_point_change_to_the_top_eV": 0.0, "rev-vdW-DF2_prefactor_over_the_top_at_300_°C_per_s": "1.3e+12", "log10_rate_constant_per_s": {"rev-vdW-DF2": [8.1, 8.8, 9.3], "r²SCAN+rVV10": [7.7, 8.5, 9.0], "optB88-vdW": [7.9, 8.6, 9.1], "RPBE": [6.8, 7.7, 8.4], "range": [1.3, 1.1, 0.9], "range_without_RPBE": [0.4, 0.3, 0.3]}}, "from_the_gas": {"about": "Of an ideal gas that is trapped at every collision, and then either leaves or takes this step, on 15 sites a nm².", "collisions_per_site_and_s_at_10_Pa": [9100.0, 8300.0, 7600.0], "log10_chance_per_collision": {"rev-vdW-DF2": [0.0, 0.0, 0.0], "r²SCAN+rVV10": [0.0, 0.0, 0.0], "optB88-vdW": [0.0, 0.0, 0.0], "RPBE": [0.0, 0.0, 0.0], "range": [0.0, 0.0, 0.0], "range_without_RPBE": [0.0, 0.0, 0.0]}}}, "in_rev-vdW-DF2": {"apart": {"AlH(CH3)Cl*": "Al to 2 Al and 1 Cu; Cl to 1 Al; H to 1 Al", "AlH(CH3)*": "Al to 3 Al and 1 Cu; H to 1 Al", "Cl*": "Cl to 1 Al"}, "along_the_path": {"before": {"eV_against_the_top_on_the_structures_mesh": -0.27, "parting_Al1–Cl6_Å": 2.34, "bonded": "Al to 3 Al and 1 Cu; Cl to 1 Al; H to 1 Al"}, "top": {"eV_against_the_top_on_the_structures_mesh": 0.0, "parting_Al1–Cl6_Å": 3.2, "bonded": "Al to 3 Al and 1 Cu; Cl to 1 Al; H to 1 Al"}, "after": {"eV_against_the_top_on_the_structures_mesh": -0.33, "parting_Al1–Cl6_Å": 4.47, "bonded": "Al to 3 Al and 2 Cu; Cl to 1 Al; H to 1 Al"}}, "at_the_top": {"bonds_to_the_slab_Å": {"Al1–Cu(s)": [2.58], "Al1–Al(s)": [2.6, 2.92, 3.04], "Cl6–Al(s)": [2.27], "H7–Al(s)": [1.73]}, "own_bonds_Å": {"Al1–C2": 1.97, "C2–H3": 1.1, "C2–H4": 1.1, "C2–H5": 1.1, "Al1–H7": 1.75}, "bader_charge_e": -0.65, "bader_charges_e": {"Al1": 1.68, "C2": -0.7, "H3": 0.01, "H4": 0.0, "H5": 0.02, "Cl6": -0.83, "H7": -0.82}, "work_function_eV": {"clean": 4.09, "with_it": 4.45}, "d_band_centre_of_the_bonded_atoms_when_clean_eV": -3.45, "largest_move_of_a_slab_atom_Å": 0.34, "wavenumbers_cm-1": "50i 33 74 81 119 126 139 212 241 531 608 632 645 1028 1153 1392 1397 1513 2939 3015 3032", "structure_Å": "Al1 0.00 0.00 1.80; C2 -0.16 -0.36 3.72; H3 -0.59 -1.36 3.89; H4 -0.81 0.39 4.19; H5 0.83 -0.33 4.21; Cl6 3.02 -1.02 2.12; H7 1.06 1.38 1.64; Al(s) 1.50 2.03 0.10; Cu(s) -0.68 -1.78 0.05; Al(s) -1.91 0.54 0.12; Al(s) 1.87 -1.61 0.25"}}, "notes": ["No barrier was sought between the gas and its adsorbed state."], "run_times": ["a search for a fragment's poses with the learned potential PET-MAD (122 atoms): 728 s on 16 vCPUs (Intel Xeon).", "a search for a step's saddles with the learned potential PET-MAD (122 atoms): 912 s on 16 vCPUs (Intel Xeon).", "rev-vdW-DF2 search for a saddle and its ends in our DFT code, with the learned potential PET-MAD choosing the steps, 2 runs (122 atoms): 953 to 1,334 s each on 16 vCPUs (AMD EPYC, Intel Xeon).", "rev-vdW-DF2 relaxation of a slab in our DFT code (115 atoms): 109 s on 16 vCPUs (Intel Xeon).", "rev-vdW-DF2 single point on a slab in our DFT code, with a search for lower electronic states, 3 runs (115 to 122 atoms): 36 to 532 s each on 16 vCPUs (AMD EPYC, Intel Xeon).", "r²SCAN+rVV10 single point on a slab in our DFT code, with a search for lower electronic states, 2 runs (115 to 122 atoms): 228 to 263 s each on 16 vCPUs (AMD EPYC).", "optB88-vdW single point on a slab in our DFT code, with a search for lower electronic states, 2 runs (115 to 122 atoms): 83 to 135 s each on 16 vCPUs (AMD EPYC, Intel Xeon).", "RPBE single point on a slab in our DFT code, with a search for lower electronic states, 2 runs (115 to 122 atoms): 61 to 85 s each on 16 vCPUs (AMD EPYC).", "searches for saddles and their ends with a learned potential, and not DFT (122 atoms): 12 s on one shared H100.", "rev-vdW-DF2 force constants of an adsorbate by finite differences in our DFT code, 2 runs (122 atoms): 961 to 1,718 s each on 16 vCPUs (Intel Xeon)."]}